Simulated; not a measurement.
{"formula": "Lu3Ir2Hg", "space_group": "P4/mmm", "property": "electric field gradients and quadrupole couplings", "method": {"name": "r²SCAN", "program": "dft", "known_error": "These runs use the DFT code's usual PAW data, as the ground state did."}, "notes": ["The gradients are for atoms at rest. Vzz is the tensor's principal value of largest size. A coupling is the size of eQVzz/h, for the isotope's tabulated quadrupole moment Q (Stone, IAEA, INDC(NDS)-0833, 2021). A site's number counts its element's sites in the structure's order.", "Spin–orbit coupling is left out, which can move the gradients at and beside Lu, Ir and Hg. In our tests it moved some heavy elements' by next to nothing, and Bi's in Bi₂Se₃ by over half.", "We haven't compared a gradient at Hg with measurement, so the known error doesn't cover it.", "The gradients are those of the magnetic state, whose order, uneven filling of the orbitals or slight distortion can give a site a gradient or an asymmetry that the structure's symmetry forbids. Where it makes a site's atoms differ, the largest is given. An NQR line leaves out the hyperfine field of that order, which would split it."], "caution": "Some of these results are doubtful; see the notes after them.", "values": {"sites": {"Lu1": {"Vzz_1e21_V_per_m2": -2.44, "asymmetry": 0.0, "isotope": "175Lu", "quadrupole_coupling_size_MHz": 206, "highest_NQR_line_MHz": 44.0}, "Lu2": {"Vzz_1e21_V_per_m2": 2.37, "asymmetry": 0.0, "isotope": "175Lu", "quadrupole_coupling_size_MHz": 200, "highest_NQR_line_MHz": 42.9}, "Ir": {"Vzz_1e21_V_per_m2": -2.1, "asymmetry": 0.0, "isotope": "191Ir", "quadrupole_coupling_size_MHz": 41.4, "highest_NQR_line_MHz": 20.7}, "Hg": {"Vzz_1e21_V_per_m2": 3.56, "asymmetry": 0.0, "Vzz_axis": "along c", "isotope": "201Hg", "quadrupole_coupling_size_MHz": 33.3, "highest_NQR_line_MHz": 16.6}}}, "structure": {"cell": {"a": 3.346, "c": 10.852}, "sites": [["Lu", "1a", 0, 0, 0], ["Lu", "2g", 0, 0, 0.3083], ["Ir", "2h", 0.5, 0.5, 0.1585], ["Hg", "1d", 0.5, 0.5, 0.5]], "relaxed_in": "r²SCAN", "starting_structure": "a calculated one from the Alexandria database"}, "ground_state": {"method": "r²SCAN", "program": "dft", "energy_above_hull_meV_per_atom": 0, "magnetic_order": "antiferromagnetic", "kind_of_order_is_decided_in_this_method": false}, "notes_on_the_results": {"notes": ["The gradient at Ir is less sure than the known error says.", "At Lu1, Lu2 and Ir, a coarser mesh of k-points may change the gradient by up to a quarter, or by 0.04 × 10²¹ V/m² where it is small.", "The remaining notes are on the crystal's structure and ground state.", "The magnetic order is undecided, since the lowest states are too close to rank with confidence. Only some starts reach its moments, and DFT often gives such a metal moments that the real one lacks, so this one's may not be real."]}, "run_times": {"this_property": ["r²SCAN single point with electric field gradients (12 atoms, 784 k-points, spin-polarised): 2.0 min on 16 vCPUs (Intel Xeon).", "r²SCAN single point with electric field gradients on a coarser k-mesh as a check (12 atoms, 484 k-points, spin-polarised): 3.8 min on 4 vCPUs (Intel Xeon).", "Together these used 48 vCPU-minutes."]}}